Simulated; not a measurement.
{"formula": "CaCuP4O12", "space_group": "C2/c", "property": "magnetic ground state among collinear orders", "method": {"name": "r²SCAN+U (U = 3 eV on Cu)", "program": "dft", "known_error": "It can choose the wrong order, or give one to a crystal that really has none, and on three antiferromagnets of divalent Cu in our tests, r²SCAN with a U made the strongest coupling 1.3 to 1.9 times the measured one. Its competing phases and elements may have used one too. Put on one zero, their energies agreed within 0.13 meV per atom in nine of ten, but about one magnetic run in fifty ended in another state."}, "notes": ["The moments are spins alone, and a site's is that within a sphere whose radius is about 0.4 of its atom's shortest bond.", "A label such as O5 counts that element's sites, in the structure's order.", "In our tests on ten oxides and oxychlorides of divalent Cu, the gap in r²SCAN with a U missed measured ones by 0.4 eV on average, and was from 1.0 too narrow to 0.4 too wide."], "caution": "Some of these results are doubtful; see the notes after them.", "structure": {"cell": {"a": 12.216, "b": 8.676, "c": 9.731, "beta": 117.63}, "sites": [["Ca", "4e", 0, 0.5534, 0.25], ["Cu", "4c", 0.25, 0.25, 0], ["P", "8f", 0.0061, 0.2184, 0.4704], ["P", "8f", 0.1917, -0.0023, 0.6907], ["O", "8f", 0.0432, 0.3595, 0.4193], ["O", "8f", 0.0495, 0.2332, 0.9211], ["O", "8f", 0.087, 0.1199, 0.1785], ["O", "8f", 0.1234, 0.1063, 0.5431], ["O", "8f", 0.2147, 0.4081, 0.8395], ["O", "8f", 0.241, 0.0825, 0.8382]], "relaxed_in": "r²SCAN+U (U = 3 eV on Cu)", "starting_structure": "a calculated one from the Materials Project"}, "values": {"magnetic_order": "antiferromagnetic", "kind_of_order_is_decided_in_this_method": true, "net_moment_μB_per_formula_unit": 0.0, "site_moments_μB": {"Cu": [0.8, -0.8], "O5": [0.04, -0.04]}, "list_of_orders": [{"order": "the ground state's order (spins opposed in all of the Cu–Cu pairs at 5.78 Å, all at 6.52 Å and none at 7.49 Å)", "energy_meV_per_magnetic_atom": -3.3}, {"order": "spins opposed in none of the Cu–Cu pairs at 5.78 Å, all at 6.52 Å and all at 7.49 Å", "energy_meV_per_magnetic_atom": -3.3}, {"order": "spins opposed in half of the Cu–Cu pairs at 5.78 Å, half at 6.52 Å and none at 7.49 Å", "energy_meV_per_magnetic_atom": -1.7}, {"order": "spins opposed in half of the Cu–Cu pairs at 5.78 Å, half at 6.52 Å and all at 7.49 Å", "energy_meV_per_magnetic_atom": -1.6}, {"order": "parallel spins", "energy_meV_per_magnetic_atom": 0}]}, "ground_state": {"method": "r²SCAN+U", "program": "dft", "energy_above_hull_meV_per_atom": 10}, "notes_on_the_results": {"notes": ["By their coarse meshes of k-points, the list's energies can be several meV off.", "Spins are opposed in all of the Cu–Cu pairs at 5.78 Å and in all at 6.52 Å. The spins form alternating (001) layers, 4.3 Å apart.", "This is the lowest state found from seven collinear starts. The list's distances and energies, per Cu, are from rougher runs with fewer k-points, on the structure relaxed from parallel spins. With the full k-points, and relaxed only where that promised a gain, this state lies 3.3 meV per Cu below parallel spins. Relaxing this order promised next to no gain, so its structure is the one to which the parallel start relaxed. The list leaves out further states, from 0.0 up.", "The electrons with a U may settle in several states, and this is the lowest that a search found in this cell."]}}